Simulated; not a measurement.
{"formula": "ZnTeF6", "space_group": "R-3", "property": "relaxed structure and formation energy", "method": {"name": "r²SCAN", "program": "our DFT code", "known_error": "On oxides and halides in our tests, it missed measured formation enthalpies by 0.07 eV per atom and volumes by 1% on average. Its competing phases and elements may have used any of our builds. Put on one zero, their energies agreed within 0.13 meV per atom in nine of ten, but about one magnetic run in fifty ended in another state."}, "notes": ["The values with spin–orbit coupling rest on a further run, with no atom moved. All the others leave it out. In our tests on six compounds, our DFT code and VASP differed by 0.01 eV per atom on average in the coupling's effect on the formation energy.", "The hull is built from a list of measured and predicted phases of these elements, in the same method. Most of those were relaxed by a learned potential and then loosely by DFT, which in a few left the potential's cell as it was.", "The formation energy is relative to hcp Zn, trigonal Te and F₂ molecules.", "Our list of phases has no other structure of this formula, so none was compared.", "The gap of a halide in r²SCAN is typically 25 to 35% too narrow, by our tests.", "With spin–orbit coupling a gap in r²SCAN is usually too narrow, so it needn't be nearer the real one than the gap without."], "values": {"formation_energy_eV_per_atom": -2.263, "energy_above_hull_meV_per_atom": 103, "cohesive_energy_eV_per_atom": 3.39, "band_gap_eV": 3.91, "gap_is_direct": false, "least_direct_gap_eV": 4.46, "density_g_per_cm3": 4.44, "volume_Å3_per_atom": 14.36, "magnetic_order": "none", "formation_energy_with_spin_orbit_eV_per_atom": -2.252, "band_gap_with_spin_orbit_eV": 3.78, "least_direct_gap_with_spin_orbit_eV": 4.3, "dimensions_of_bonding": 3, "is_polar": false, "nearest_neighbours_Å": {"Zn–F": 2.02, "Te–F": 2.08}, "neighbours": {"Zn": "6 F at 2.02 Å [ZnF₆ octahedron]", "Te": "6 F at 2.08 Å [TeF₆ octahedron]", "F": "1 Zn at 2.02 Å and 1 Te at 2.08 Å (Zn–F–Te 141°)"}, "lowest_mixture_of_other_formulas": [{"formula": "TeF4", "space_group": "P2_12_12_1", "share_of_atoms": 0.625, "formation_energy_eV_per_atom": -2.231, "structure_is_from": "the Materials Project"}, {"formula": "ZnF2", "space_group": "P4_2/mnm", "share_of_atoms": 0.375, "formation_energy_eV_per_atom": -2.591, "structure_is_from": "the Materials Project"}], "energy_above_that_mixture_meV_per_atom": 103}, "structure": {"cell": {"a": 5.262, "c": 14.37}, "sites": [["Zn", "3a", 0, 0, 0], ["Te", "3b", 0, 0, 0.5], ["F", "18f", 0.0064, 0.3725, 0.749]], "relaxed_in": "r²SCAN", "before_relaxation": {"source": "a calculated one, made by putting other elements into a structure from the Materials Project or the Crystallography Open Database and relaxing it with the learned potential PET-OMat", "space_group": "R-3", "cell": {"a": 5.587, "c": 14.36}, "sites": [["Zn", "3a", 0, 0, 0], ["Te", "3b", 0, 0, 0.5], ["F", "18f", 0.0032, 0.4071, 0.7495]]}}, "notes_on_the_results": {"notes": ["DFT reaches this structure both by itself and after a learned potential has taken the relaxation's first steps. No distortion of lower symmetry was looked for, except any that an order of spins or orbitals brings, so the crystal may be unstable against one.", "Through its 6 F, Zn shares corners with 6 Te. Through its 6 F, Te shares corners with 6 Zn.", "No moments survive from a start with parallel spins.", "The band gap is indirect, from the zone-boundary point k = (0, 0.5, 1) to the zone-boundary point k = (0.5, 0, 0.5). The least direct gap lies at the zone-boundary point k = (0, 0, 1.5). Here k is in the reciprocal axes of the conventional cell."]}, "run_times": {"relaxation_and_ground_state": ["The learned potential PET-MAD, first guess at the structure, which DFT may not use (8 atoms): 15 s on 4 vCPUs (AMD EPYC).", "Our DFT code, r²SCAN single point, 4 runs (8 atoms): from 5 s (4×4×4 k-mesh) to 9 s (4×4×4 k-mesh, spin-polarised) on 4 vCPUs (AMD EPYC), summing to 30 s.", "Our DFT code, r²SCAN relaxation, 2 runs (8 atoms, 7 steps): 11 s (4×4×4 k-mesh) and 12 s (98 k-points) on 4 vCPUs (AMD EPYC).", "Our DFT code, r²SCAN single point with band energies, 3 runs (8 atoms, 98 k-points): from 6 s (bands at 15 k-points) to 11 s (bands at 92 k-points) on 4 vCPUs (AMD EPYC), summing to 26 s.", "Our DFT code, r²SCAN+SOC single point with band energies (8 atoms, 4×4×4 k-mesh, bands at 9 k-points): 8 s on 4 vCPUs (AMD EPYC).", "Our DFT code, r²SCAN+SOC single point with band energies (8 atoms, 4×4×4 k-mesh, with a search for the band edges over many further k-points): 7 s on 16 vCPUs (AMD EPYC).", "Together these used 8.7 vCPU-minutes."]}}